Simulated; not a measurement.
{"formula": "Sc5Co4Rh", "space_group": "P4/mmm", "property": "orbital make-up of the electronic states", "method": {"name": "r²SCAN, with Löwdin's projections of the states", "program": "our DFT code", "known_error": "In our tests on 61 crystals, our DFT code and VASP agreed within 0.05 eV on a centre and 1 point on a share nine times in ten, but another choice of orbitals often changes a share by 10 to 60% of itself, and typically moves a centre by 0.1 eV, or by 0.3 for an early metal's d and 0.7 for a metal's p."}, "notes": ["Our DFT code projects the states on free atoms' orbitals, made orthogonal by Löwdin's method, and our own script averages over energy, so counts and shares are approximate.", "A shell's centre is the mean energy of the middle 80% of its filled states, over all its element's atoms, and its marks are the means around their 10% and 90% points. Its count includes its share of the bonds, so a formally empty shell has one too.", "Energies are from the Fermi level, and states are counted down to −12 eV, or −17 for Sc 3d. A shell may have gaps between its marks, so its centre is a mean and needn't be a level. Weight in a distant band can pull a mark far out, and the centre too.", "Densities of states are of both spins, and are converged to about 5%, except beside narrow peaks and in dips. Those at the Fermi level are averaged over about 0.1 eV, so beside a steep edge they take in its tail.", "The rest of the states lies in shells that aren't named, such as most elements' outer s, or in no orbital, as between the atoms. Most metals' empty p shells aren't projected on, so their neighbours' counts and shares take in part of that weight.", "The d shell of Sc is wide enough to take in part of the neighbours' states, so its weight in the filled states and at the Fermi level can be too high.", "The remaining notes are on the crystal's structure and ground state.", "r²SCAN puts the magnetic metals Cr, Fe and Co too low in energy beside many of their compounds, so one that has been made can seem unstable, most of all where that element is among its competing phases.", "r²SCAN can give a metal moments that are too large, or that the real one lacks, and can choose the wrong order."], "caution": "The crystal's structure or ground state is in some doubt; see the notes after the results.", "structure": {"cell": {"a": 3.173, "c": 15.578}, "sites": [["Sc", "1a", 0, 0, 0], ["Sc", "2g", 0, 0, 0.1981], ["Sc", "2g", 0, 0, 0.3958], ["Co", "2h", 0.5, 0.5, 0.099], ["Co", "2h", 0.5, 0.5, 0.2972], ["Rh", "1d", 0.5, 0.5, 0.5]], "relaxed_in": "r²SCAN", "starting_structure": "a calculated one from the Alexandria database"}, "values": {"filled_shells": {"Sc 3d": {"electrons_per_atom": 2.0, "centre_eV": -1.98, "lower_mark_eV": -3.7, "upper_mark_eV": -0.7}, "Co 3d": {"electrons_per_atom": 7.9, "centre_eV": -1.86, "lower_mark_eV": -3.0, "upper_mark_eV": -1.0}, "Rh 4d": {"electrons_per_atom": 8.4, "centre_eV": -2.83, "lower_mark_eV": -3.9, "upper_mark_eV": -1.6}}, "states_at_the_fermi_level_per_eV_per_atom": 0.28, "mean_states_per_eV_per_atom_in_ranges_from_the_fermi_level": {"−1.5 to 0 eV": 1.21, "−0.3 to 0 eV": 0.25, "0 to 0.3 eV": 0.34, "0 to 1.5 eV": 0.64}, "shares_at_the_fermi_level_percent": {"Sc 3d": 42, "Co 3d": 16, "Rh 4d": 6, "the rest": 35}, "states_at_the_fermi_level_per_eV_per_atom_of_its_element": {"Sc 3d": 0.24, "Co 3d": 0.12, "Rh 4d": 0.17}}, "ground_state": {"method": "r²SCAN", "program": "our DFT code", "energy_above_hull_meV_per_atom": 1, "magnetic_order": "antiferromagnetic"}, "notes_on_the_results": {"notes": ["Within 1.5 eV of the Fermi level the density of states, per eV and atom and averaged over about 0.1 eV, is highest (2.59) at −1.30 eV. Within 1.5 eV of the Fermi level it is lowest (0.24) at −0.15 eV.", "The remaining notes are on the crystal's structure and ground state.", "Against the structure on which the magnetic orders were first compared, the lowest one's relaxation strains the crystal by up to 1.6%."]}, "run_times": {"this_property": ["Our DFT code, r²SCAN single point with density of states (10 atoms, 363 k-points, 2,205-point k-mesh for the density of states, spin-polarised): 75 s on 16 vCPUs (AMD EPYC)."]}}